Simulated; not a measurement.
{"formula": "K2CeUS4", "space_group": "P2/m", "property": "orbital make-up of the electronic states", "method": {"name": "r²SCAN+rVV10, with Löwdin's projections of the states", "program": "our DFT code", "known_error": "In our tests on 61 crystals, our DFT code and VASP agreed within 0.05 eV on a centre and 1 point on a share nine times in ten, but another choice of orbitals often changes a share by 10 to 60% of itself, and typically moves a centre by 0.1 eV, or by 0.3 for an early metal's d and 0.7 for a metal's p."}, "notes": ["Our DFT code projects the states on free atoms' orbitals, made orthogonal by Löwdin's method, and our own script averages over energy, so counts and shares are approximate.", "A shell's centre is the mean energy of the middle 80% of its filled states, over all its element's atoms, and its marks are the means around their 10% and 90% points. Its count includes its share of the bonds, so a formally empty shell has one too.", "Energies are from the Fermi level, and states are counted down to −12 eV, or −17 for K 3p, Ce 5d, U 6d and S 3p. A shell may have gaps between its marks, so its centre is a mean and needn't be a level. Weight in a distant band can pull a mark far out, and the centre too.", "In reality the 5f states of U are much changed by spin–orbit coupling and by correlation, which are left out, so their figures are only a rough guide.", "Densities of states are of both spins, and are converged to about 5%, except beside narrow peaks and in dips. Those at the Fermi level are averaged over about 0.1 eV, so beside a steep edge they take in its tail.", "The empty d shell of K isn't projected on, though those of Ca, Sr and Ba are. So the other atoms' figures take in part of that weight, and can read up to about a fifth higher than they would beside one of those three.", "The rest of the states lies in shells that aren't named, such as most elements' outer s, or in no orbital, as between the atoms. Most metals' empty p shells aren't projected on, so their neighbours' counts and shares take in part of that weight.", "The d shells of Ce and U are wide enough to take in part of the neighbours' states, so their weight in the filled states and at the Fermi level can be too high.", "These states are calculated without spin–orbit coupling, which would split Ce 4f.", "The remaining notes are on the crystal's structure and ground state.", "r²SCAN leaves the 4f electron of trivalent Ce at the Fermi level, which can make an insulator a metal. A partly filled 4f shell has several states in r²SCAN, and a calculation can end in one that is up to 0.1 eV per atom above the lowest.", "A partly filled 5f shell has several states in r²SCAN, and a calculation can end in one that is up to 0.1 eV per atom above the lowest, with another gap and another ranking of the magnetic orders.", "The ground state's moments on uranium are the spins alone, without the orbital moments that spin–orbit coupling brings. The real moments on uranium, and their order, may be quite different, or they may vanish.", "r²SCAN puts the filled 5f levels of uranium too high and the empty ones too low, which can close a gap, and then makes its magnetic order unreliable.", "r²SCAN+rVV10 can give a metal moments that are too large, or that the real one lacks, and can choose the wrong order."], "caution": "The crystal's structure or ground state is in some doubt; see the notes after the results.", "values": {"filled_shells": {"K 3p": {"electrons_per_atom": 6.0, "centre_eV": -15.12, "lower_mark_eV": -15.3, "upper_mark_eV": -14.9}, "Ce 5d": {"electrons_per_atom": 1.7, "centre_eV": null, "lower_mark_eV": null, "upper_mark_eV": -2.8}, "Ce 4f": {"electrons_per_atom": 1.2, "centre_eV": -0.73, "lower_mark_eV": -3.0, "upper_mark_eV": -0.4}, "U 6d": {"electrons_per_atom": 2.0, "centre_eV": null, "lower_mark_eV": null, "upper_mark_eV": -3.4}, "U 5f": {"electrons_per_atom": 3.1, "centre_eV": -0.6, "lower_mark_eV": -2.9, "upper_mark_eV": -0.3}, "S 3p": {"electrons_per_atom": 4.8, "centre_eV": -3.78, "lower_mark_eV": -4.7, "upper_mark_eV": -3.1}}, "states_at_the_fermi_level_per_eV_per_atom": 0.027, "mean_states_per_eV_per_atom_in_ranges_from_the_fermi_level": {"−1.5 to 0 eV": 0.33, "−0.3 to 0 eV": 0.25, "0 to 0.3 eV": 0.058, "0 to 1.5 eV": 1.25}, "shares_at_the_fermi_level_percent": {"U 5f": 68, "U 6d": 9, "S 3p": 8, "Ce 5d": 8, "Ce 4f": 3, "the rest": 4}, "states_at_the_fermi_level_per_eV_per_atom_of_its_element": {"Ce 5d": 0.017, "Ce 4f": 0.006, "U 6d": 0.02, "U 5f": 0.15, "S 3p": 0.004}}, "structure": {"cell": {"a": 7.239, "b": 4.174, "c": 7.665, "beta": 108.29}, "sites": [["K", "1a", 0, 0, 0], ["K", "1e", 0.5, 0.5, 0], ["Ce", "1f", 0, 0.5, 0.5], ["U", "1g", 0.5, 0, 0.5], ["S", "2m", 0.2414, 0, 0.7106], ["S", "2n", 0.2675, 0.5, 0.2908]], "relaxed_in": "r²SCAN+rVV10", "starting_structure": "a calculated one from the Alexandria database"}, "ground_state": {"method": "r²SCAN+rVV10", "program": "our DFT code", "energy_above_hull_meV_per_atom": 0, "magnetic_order": "ferromagnetic", "kind_of_order_is_decided_in_this_method": false}, "notes_on_the_results": {"notes": ["Part of Ce 5d lies far down, among the s bands, which pull its lower mark down to −12.9 eV, and can pull its centre too, which comes out at −4.92 eV, so neither is given as a value.", "Part of U 6d lies far down, among the s bands, which pull its lower mark down to −13.4 eV, and can pull its centre too, which comes out at −5.44 eV, so neither is given as a value.", "Within 1.5 eV of the Fermi level the density of states, per eV and atom and averaged over about 0.1 eV, is highest (3.65) at +1.45 eV. Unaveraged, it is under 0.002, as in a gap or a very light band, from about −2.77 to −0.62 eV.", "The remaining notes are on the crystal's structure and ground state.", "The magnetic order is undecided, since an order that lay near or below parallel spins in rougher runs has no final run on this structure.", "The ground state's bands, in r²SCAN+rVV10, touch or overlap only slightly, and that functional can close a real gap.", "Spin–orbit coupling takes the ground state's density of states at the Fermi level from 0.03 to 0.08 per eV per atom."]}, "run_times": {"this_property": ["Our DFT code, r²SCAN+rVV10 single point with density of states (16 atoms, 5×5×5 k-mesh, 810-point k-mesh for the density of states, spin-polarised): 59 min on 16 vCPUs (Intel Xeon)."]}}